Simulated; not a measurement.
{"formula": "Na2VAs2", "space_group": "Ibam", "property": "magnetic ground state among collinear orders", "method": {"name": "r²SCAN", "program": "dft", "known_error": "On insulators without a U in our tests, it told rightly whether a magnet has a net moment or is an antiferromagnet in 124 of 135, missed measured ordered moments by 0.4 μB on average, and gave an order to 9 of 22 that really have none. Its competing phases and elements may have used any of our builds. Put on one zero, their energies agreed within 0.13 meV per atom in nine of ten, but about one magnetic run in fifty ended in another state."}, "notes": ["The moments are spins alone, and a site's is that within a sphere whose radius is about 0.4 of its atom's shortest bond."], "caution": "Some of these results are doubtful; see the notes after them.", "values": {"magnetic_order": "antiferromagnetic", "kind_of_order_is_decided_in_this_method": true, "net_moment_μB_per_formula_unit": 0.0, "site_moments_μB": {"V": [1.33, -1.33], "As": [0.14, -0.14]}, "list_of_orders": [{"order": "the ground state's order (spins opposed in none of the V–V pairs at 2.99 Å, all at 6.49 Å and half at 6.99 Å)", "energy_meV_per_magnetic_atom": -6.3}, {"order": "spins opposed in none of the V–V pairs at 2.99 Å, none at 6.49 Å and all at 6.99 Å", "energy_meV_per_magnetic_atom": -1.4}, {"order": "parallel spins", "energy_meV_per_magnetic_atom": 0}, {"order": "spins opposed in half of the V–V pairs at 2.99 Å, none at 6.49 Å and half at 6.99 Å (0.8 μB on V)", "energy_meV_per_magnetic_atom": 243}]}, "structure": {"cell": {"a": 6.486, "b": 12.392, "c": 5.985}, "sites": [["Na", "8j", 0.1678, 0.3485, 0], ["V", "4a", 0, 0, 0.25], ["As", "8j", 0.2065, 0.1056, 0]], "relaxed_in": "r²SCAN", "starting_structure": "a calculated one from the Alexandria database"}, "ground_state": {"method": "r²SCAN", "program": "dft", "energy_above_hull_meV_per_atom": 0}, "notes_on_the_results": {"notes": ["By their coarse meshes of k-points, the list's energies can be several meV off.", "Spins are parallel out to 5.98 Å, and opposed in all of the V–V pairs at 6.49 Å and in half at 6.99 Å. The spins form alternating (110) layers, 5.7 Å apart.", "This is the lowest state found from nine collinear starts. The list's distances and energies, per V, are from rougher runs with fewer k-points, on the structure relaxed from parallel spins. With the full k-points, and relaxed only where that promised a gain, this state lies 6.3 meV per V below parallel spins. Relaxing this order promised next to no gain, so its structure is the one to which the parallel start relaxed. The list leaves out further states, from +243 up.", "Calculated moments can open a gap as narrow as this crystal's in one that is really a metal, as r²SCAN's do in TaSe₂, though a real gap may also be wider."]}}